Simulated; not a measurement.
{"formula": "KLi3Fe(C2O4)3", "space_group": "C2/c", "property": "relaxed structure and formation energy", "method": {"name": "r²SCAN+U (U = 2.5 eV on Fe)", "program": "dft", "known_error": "On oxides and halides with a U in our tests, it missed measured formation enthalpies by 0.03 eV per atom and volumes by 1% on average. Its competing phases and elements may have used one too. Put on one zero, their energies agreed within 0.13 meV per atom in nine of ten, but about one magnetic run in fifty ended in another state."}, "notes": ["A learned potential took the relaxation's first steps, and DFT finished it. No distortion of lower symmetry was looked for, except any that an order of spins or orbitals brings, so the crystal may be unstable against one.", "The hull is built from a list of measured and predicted phases of these elements, in the same method. Most of those were relaxed by a learned potential and then loosely by DFT, which in a few left the potential's cell as it was.", "The energies of the metals with a U, and of O₂, F₂ and Cl₂, each have a shift that is fitted to measured formation enthalpies.", "A label such as Li1 counts that element's sites, in the structure's order.", "The crystal's structure is within 0.1 Å of space group R-3c.", "Our list of phases has no other structure of this formula, so none was compared.", "In our tests on oxides, the gap in r²SCAN with a U missed measured ones by 0.5 eV on average, and was about as often too wide as too narrow.", "r²SCAN+U can choose the wrong magnetic order, or give one to a crystal that really has none.", "With a U, an order of the d orbitals can distort a crystal far more than it really does."], "caution": "Some of these results are doubtful; see the notes after them.", "structure": {"cell": {"a": 11.989, "b": 11.358, "c": 8.3, "beta": 94.59}, "sites": [["K", "4c", 0.25, 0.25, 0], ["Li", "4e", 0, 0.7216, 0.25], ["Li", "8f", 0.2342, 0.0144, 0.719], ["Fe", "4e", 0, 0.2506, 0.25], ["C", "8f", 0.0645, 0.4951, 0.2568], ["C", "8f", 0.0918, 0.1628, 0.5577], ["C", "8f", 0.1501, 0.0927, 0.4292], ["O", "8f", 0.0129, 0.2307, 0.5074], ["O", "8f", 0.1118, 0.3958, 0.2484], ["O", "8f", 0.1142, 0.4091, 0.7749], ["O", "8f", 0.1253, 0.1486, 0.7024], ["O", "8f", 0.1295, 0.1234, 0.283], ["O", "8f", 0.2137, 0.0107, 0.4755]], "relaxed_in": "r²SCAN+U (U = 2.5 eV on Fe)", "before_relaxation": {"source": "a calculated one from the Materials Cloud three-dimensional crystals database, as copied in the data set Massive Atomic Diversity", "space_group": "R-3c", "cell": {"a": 11.345, "c": 15.209}, "sites": [["K", "6b", 0, 0, 0], ["Li", "18e", 0.4694, 0, 0.25], ["Fe", "6a", 0, 0, 0.25], ["C", "36f", 0.0464, 0.2658, 0.2095], ["O", "36f", 0.0408, 0.2815, 0.9844], ["O", "36f", 0.0707, 0.1779, 0.1746]]}}, "values": {"formation_energy_eV_per_atom": -1.665, "energy_above_hull_meV_per_atom": 61, "band_gap_eV": 2.13, "gap_is_direct": false, "least_direct_gap_eV": 2.14, "density_g_per_cm3": 2.24, "volume_Å3_per_atom": 12.25, "magnetic_order": "ferromagnetic", "kind_of_order_is_decided_in_this_method": false, "net_moment_μB_per_formula_unit": 4.0, "dimensions_of_bonding": 3, "is_polar": false, "nearest_neighbours_Å": {"C–O": 1.24, "Li–O": 2.0, "Fe–O": 2.12, "K–O": 2.99}, "neighbours": {"K": "12 O at 2.99 to 3.21 Å", "Li1 and Li2": "6 O at 2.00 to 2.18 Å", "Fe": "6 O (2 at 2.12, 2 at 2.13 and 2 at 2.14 Å) [FeO₆ octahedron, angles 78 to 95°]", "C1, C2 and C3": "2 O at 1.24 to 1.27 Å (125° apart) and 1 C at 1.54 Å", "O1, O2 and O5": "1 C at 1.27 Å, 1 Li at 2.10 to 2.11 Å, 1 Fe at 2.12 to 2.14 Å and 1 K at 3.15 to 3.21 Å", "O3, O4 and O6": "1 C at 1.24 to 1.25 Å, 2 Li at 2.00 to 2.18 Å and 1 K at 2.99 to 3.01 Å"}, "shortest_distances_of_other_pairs_Å": {"Li–C": 2.4, "K–Li": 3.52, "K–Fe": 3.78}, "lowest_mixture_of_other_formulas": [{"formula": "KFe(CO3)2", "space_group": "R-3", "share_of_atoms": 0.435, "formation_energy_eV_per_atom": -1.751, "structure_is_from": "Alexandria"}, {"formula": "Li2CO3", "space_group": "C2/c", "share_of_atoms": 0.391, "formation_energy_eV_per_atom": -2.098, "structure_is_from": "the Materials Project"}, {"formula": "CO2", "space_group": "Pa-3", "share_of_atoms": 0.098, "formation_energy_eV_per_atom": -1.463, "structure_is_from": "the Materials Project"}, {"formula": "C", "share_of_atoms": 0.076}], "energy_above_that_mixture_meV_per_atom": 61}, "notes_on_the_results": {"notes": ["Another state ties with parallel spins, which are shown by convention.", "The crystal's relaxation began in space group R-3c with 46 atoms in the primitive cell, and didn't keep that symmetry.", "Through its 6 O, each Li shares corners with 4 Li (Li–O–Li 164 to 165°) and 2 Fe. Through its 6 O, Fe shares corners with 6 Li. That count leaves out K and C.", "The formation energy is relative to bcc K, bcc Li, Fe's fitted energy, graphite and O₂'s fitted energy.", "The magnetic order is undecided, since the lowest states are too close to rank with confidence. The spins lie 7.0 Å or more apart and hardly couple, so they would be paramagnetic at all but the lowest temperatures.", "Occupations of the d shells' natural orbitals, out of 1 for each spin, with U = 2.5 eV on Fe: Fe, majority 1.00 × 5 and minority 0.99, 0.10, 0.09, 0.03 × 2.", "The electrons with a U may settle in several states, and this is the lowest that a search found in this cell. The orbitals with a U have less symmetry than the starting structure, and the atoms were free to follow.", "The band gap is indirect, from the zone-boundary point k = (1, 0, 0) to Γ. Both edges of the gap belong to the minority spin. The least direct gap within one spin lies at Γ. Here k is in the reciprocal axes of the conventional cell."]}, "run_times": {"relaxation_and_ground_state": ["The learned potential PET-OMat, first guess at the structure, which DFT may not use (46 atoms): 8 s on 4 vCPUs (Intel Xeon).", "r²SCAN+U single point, 12 runs: from 18 s (46 atoms, 16 k-points, light settings) to 96 s (92 atoms, 8 k-points, spin-polarised, light settings) on 4 vCPUs, summing to 8.2 min.", "r²SCAN+U single point, 5 runs (spin-polarised, light settings): from 18 s to 27 s (both of those: 92 atoms, 8 k-points) on 16 vCPUs (AMD EPYC), summing to 1.9 min.", "r²SCAN+U search for the lowest filling of the orbitals, 3 runs (46 atoms, 4 k-points, spin-polarised, light settings): 23 s to 8.8 min each on 4 vCPUs, summing to 14 min.", "r²SCAN+U relaxation, 3 runs (46 atoms, spin-polarised): from 26 s (3×3×3 k-mesh, 6 steps) to 2.1 min (96 k-points, 2 steps) on 16 vCPUs (AMD EPYC), summing to 3.3 min.", "r²SCAN+U relaxation, 2 runs (46 atoms, 16 k-points, spin-polarised): 96 s (6 steps) and 1.9 min (8 steps) on 4 vCPUs (AMD EPYC).", "r²SCAN+U single point with band energies (46 atoms, 96 k-points, bands at 53 k-points, spin-polarised): 5 s on one H100 GPU.", "r²SCAN+U single point with band energies (46 atoms, 96 k-points, bands at 16 k-points, spin-polarised): 47 s on 16 vCPUs (AMD EPYC).", "Together these used 3.3 vCPU-hours and 5 s of an H100."]}}